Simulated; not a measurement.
{"reaction": "Co(thd)2 → Co(thd) + thd", "what": "Loss of thd from bis(2,2,6,6-tetramethyl-3,5-heptanedionato)cobalt as a radical, in the gas", "ligands": {"thd": "2,2,6,6-tetramethyl-3,5-heptanedionato"}, "about": "Each species is calculated as one uncharged molecule in vacuum, in its lowest form found, whatever its form in a real solid, liquid or vapour. Molecules are chosen to fill series, and some have never been made.", "series": ["Loss of thd from M(thd)2 as a radical, in the gas", "Loss of X from CoX2 as a radical, in the gas"], "method": {"program": "The DFT code, in Gaussian basis sets, with all electrons and scalar relativity (X2C).", "structures": "Shapes, conformers and spins were searched with the learned potential OrbMol-v2. The lowest few of each spin were then relaxed in PBE0-D3(BJ), which also gave the harmonic vibrations. That used x2c-TZVPPall on C and H, and the energies' basis on other atoms.", "energies": "Single points on those structures, each with a search for lower electronic states, in x2c-TZVPPall (quadruple zeta from K on) with added diffuse functions, and with no counterpoise correction. Open shells are unrestricted, and so is a singlet where that lowers it. Each species has the spin that is lowest in ωB97M-V, which is the main method. ωB97M(2) is a double hybrid. Its second-order term can fail badly for a partly filled d shell, above all in the first row.", "thermal_terms": "An ideal gas at 1 bar, of rigid rotors with PBE0-D3(BJ)'s unscaled harmonic vibrations. The entropy of modes under about 100 cm⁻¹ is damped by Grimme's formula. Only one conformer counts, so entropies and free energies of floppy molecules are rough. All the methods share these terms, and the spin–orbit shift.", "charges_and_bond_orders": "Intrinsic charges and spin populations come from the DFT code's own form of intrinsic atomic orbitals, and bond orders are Wiberg–Mayer indices in similar orbitals.", "spin_orbit_coupling": "Only degenerate radicals' first-order lowering is counted, from their PBE0 orbitals, or for a free atom from the DFT code's built-in PBE atom."}, "check_against_measurements": "This reaction counts as unchecked, as the check had too few cases like it. On 30 measured transition metals' bond enthalpies (nearly all to F, Cl or methyl, and none of them to Zr or Hf), ωB97M-V is off by a mean of 18 kJ/mol (4.8%), and passes the marks that were set beforehand.", "check_of_the_search": "Of 139 random reactions that were searched again, with 2.5 times the effort and other random starts, 0 of 263 species and 2 of 32 saddles came out over 4 kJ/mol lower. The largest fall in a barrier was 41 kJ/mol (13%). The reaction enthalpies moved by a mean of 0.1 kJ/mol (0.04%). That leaves out 1 whose repeat hadn't ended.", "products_less_reactants": {"enthalpy_at_298_K_kJ_per_mol": {"ωB97M-V": 454.2, "PBE0-D3(BJ)": 456.0, "r²SCAN-D4": 445.2, "ωB97M(2)": 438.7}, "agreement": "The 4 values agree on its sign. They span 17 kJ/mol, or 4% of ωB97M-V's.", "its_parts_kJ_per_mol": {"ωB97M-V electronic energy": 465.6, "spin–orbit shift": 0.0, "PBE0-D3(BJ) zero-point energy": -12.4, "heating to 298 K": 1.0}, "PBE0-D3(BJ)_entropy_at_298_K_J_per_mol_K": 230, "ωB97M-V_Gibbs_energy_at_1_bar_kJ_per_mol": {"298 K": 386, "500 K": 337, "700 K": 288}, "D3(BJ)_dispersion's_part_of_PBE0's_value_kJ_per_mol": 12.3}, "the_broken_bond_in_PBE0-D3(BJ)": {"ligand": "thd", "binds": "by 2 of its 2 possible donor atoms", "distances_Å": {"Co–O": [1.926, 1.926]}, "sum_of_those_bonds'_orders": 0.61, "ligand's_intrinsic_charge_e": -0.68, "ligand's_Bader_charge_e": -0.7, "electronic_energy_to_part_the_unrelaxed_fragments_kJ_per_mol": 526, "their_relaxation_afterwards_kJ_per_mol": {"the rest": -12, "the ligand": -47}}, "ceilings_on_the_rate": {"method": "A rough ceiling, as no path was searched: the equilibrium constant, times the rate at which the two products would rejoin if every collision of hard spheres 5 Å across did so, and at most kT/h. A barrier to rejoining, a change of spin or the need to line up makes the real rate lower, perhaps by powers of ten. It's the forward rate alone, in the high-pressure limit, so a small molecule at a reactor's pressure can be far slower, and a surface far faster. The rates aren't checked against measurements, and an error of 10 kJ/mol changes one 8-fold at 300 °C. The methods share their entropies, whose error can be tenfold too, and isn't in the spread.", "200 °C": {"log10_of_the_rate_per_s": {"ωB97M-V": -28.3, "PBE0-D3(BJ)": -28.5, "r²SCAN-D4": -27.3, "ωB97M(2)": -26.6}, "spread_across_methods_in_powers_of_ten": 1.9, "in_ωB97M-V": {"set_by": "the products' parting", "ΔH_kJ_per_mol": 453, "log10_of_the_prefactor_of_exp(−ΔH/RT)_per_s": 21.7}}, "300 °C": {"log10_of_the_rate_per_s": {"ωB97M-V": -19.6, "PBE0-D3(BJ)": -19.7, "r²SCAN-D4": -18.7, "ωB97M(2)": -18.1}, "spread_across_methods_in_powers_of_ten": 1.6, "in_ωB97M-V": {"set_by": "the products' parting", "ΔH_kJ_per_mol": 452, "log10_of_the_prefactor_of_exp(−ΔH/RT)_per_s": 21.6}}, "400 °C": {"log10_of_the_rate_per_s": {"ωB97M-V": -13.4, "PBE0-D3(BJ)": -13.5, "r²SCAN-D4": -12.7, "ωB97M(2)": -12.2}, "spread_across_methods_in_powers_of_ten": 1.3, "in_ωB97M-V": {"set_by": "the products' parting", "ΔH_kJ_per_mol": 451, "log10_of_the_prefactor_of_exp(−ΔH/RT)_per_s": 21.6}}}, "species": [{"species": "Co(thd)2", "name": "bis(2,2,6,6-tetramethyl-3,5-heptanedionato)cobalt", "formula": "C22H38CoO4", "spin": "quartet", "⟨S²⟩_in_ωB97M-V": 3.758, "spins_tried": ["doublet", "quartet"], "electronic_energies_of_other_low_spins_over_this_one_kJ_per_mol": {"doublet": {"ωB97M-V": 35.5, "PBE0-D3(BJ)": 45.5, "r²SCAN-D4": 9.0, "ωB97M(2)": 1.3}}, "starts_relaxed": {"by the learned potential": 138, "by DFT, until clearly higher": 4}, "in_PBE0-D3(BJ)": {"bonds_to_the_centre": [{"ligand": "thd", "count": 2, "binds": "by 2 of its 2 possible donor atoms", "distances_Å": {"Co–O": [1.926, 1.926]}, "sum_of_those_bonds'_orders": 0.61, "ligand's_intrinsic_charge_e": -0.68}], "angles_degrees": {"O–Co–O": [95, 117]}, "centre's_charge_e": {"intrinsic": 1.35, "Bader": 1.41}, "centre's_intrinsic_spin_population": 2.72, "dipole_moment_D": 0.0, "highest_filled_level_eV": -6.4, "orbital_gap_eV": 5.27, "zero_point_energy_kJ_per_mol": 1484.4, "entropy_at_298_K_J_per_mol_K": 826, "strongest_harmonic_infrared_bands_[cm⁻¹,km/mol]": [[1466, 509], [1487, 300], [1567, 1045], [1618, 1049], [3121, 315]], "atoms_Å": "Co 0.000 0.000 0.000; C 4.580 -2.135 -1.900; C 3.664 -1.968 -0.696; C 4.434 -1.273 0.431; C 3.198 -3.347 -0.220; C 2.414 -1.134 -0.977; O 1.650 -0.993 0.025; C 2.181 -0.596 -2.248; C 1.078 0.180 -2.622; C 0.941 0.711 -4.048; C -0.373 0.168 -4.616; C 0.867 2.238 -3.963; C 2.087 0.315 -4.969; O 0.124 0.508 -1.853; H 5.443 -2.739 -1.614; H 4.954 -1.176 -2.263; H 4.079 -2.646 -2.725; H 3.803 -1.150 1.310; H 4.783 -0.287 0.117; H 5.306 -1.870 0.706; H 2.649 -3.868 -1.008; H 2.548 -3.256 0.649; H 4.063 -3.957 0.050; H 2.916 -0.797 -3.005; H -1.213 0.447 -3.980; H -0.540 0.573 -5.616; H -0.346 -0.922 -4.692; H 0.708 2.657 -4.959; H 0.047 2.549 -3.318; H 1.795 2.654 -3.565; H 1.911 0.733 -5.962; H 3.045 0.699 -4.615; H 2.166 -0.769 -5.076; C -1.054 3.976 2.134; C -1.048 2.736 3.033; C 0.282 2.658 3.787; C -2.189 2.838 4.036; C -1.131 1.511 2.123; O -0.184 1.424 1.284; C -2.181 0.594 2.247; C -2.362 -0.559 1.475; C -3.557 -1.482 1.712; C -4.345 -1.560 0.402; C -4.483 -1.019 2.828; C -3.004 -2.868 2.058; O -1.590 -0.940 0.544; H -0.239 3.933 1.412; H -0.936 4.875 2.744; H -1.996 4.059 1.587; H 0.409 3.549 4.406; H 0.311 1.783 4.440; H 1.117 2.594 3.090; H -2.054 3.737 4.642; H -2.212 1.984 4.715; H -3.160 2.916 3.543; H -2.916 0.794 3.005; H -3.706 -1.899 -0.413; H -4.755 -0.584 0.133; H -5.176 -2.259 0.511; H -4.918 -0.040 2.617; H -3.969 -0.970 3.790; H -5.306 -1.730 2.930; H -2.344 -3.227 1.269; H -3.827 -3.575 2.177; H -2.440 -2.843 2.993"}}, {"species": "Co(thd)", "name": "(2,2,6,6-tetramethyl-3,5-heptanedionato)cobalt", "formula": "C11H19CoO2", "spin": "triplet", "⟨S²⟩_in_ωB97M-V": 2.103, "spins_tried": ["singlet", "triplet", "quintet"], "electronic_energies_of_other_low_spins_over_this_one_kJ_per_mol": {"quintet": {"ωB97M-V": 43.1, "PBE0-D3(BJ)": 25.3, "r²SCAN-D4": 43.6, "ωB97M(2)": 57.6}, "broken-symmetry singlet (a mixture of spins, with ⟨S²⟩ = 0.86 in ωB97M-V)": {"ωB97M-V": 57.8, "PBE0-D3(BJ)": 59.7, "r²SCAN-D4": 59.2, "ωB97M(2)": 44.9}}, "starts_relaxed": {"by the learned potential": 86, "by DFT, until clearly higher": 5}, "in_PBE0-D3(BJ)": {"bonds_to_the_centre": [{"ligand": "thd", "count": 1, "binds": "by 2 of its 2 possible donor atoms", "distances_Å": {"Co–O": [1.862, 1.871]}, "sum_of_those_bonds'_orders": 0.74, "ligand's_intrinsic_charge_e": -0.69}], "angles_degrees": {"O–Co–O": [108]}, "centre's_charge_e": {"intrinsic": 0.69, "Bader": 0.74}, "centre's_intrinsic_spin_population": 1.93, "dipole_moment_D": 0.79, "highest_filled_level_eV": -4.82, "orbital_gap_eV": 3.39, "zero_point_energy_kJ_per_mol": 741.2, "entropy_at_298_K_J_per_mol_K": 533, "strongest_harmonic_infrared_bands_[cm⁻¹,km/mol]": [[1447, 386], [1553, 465], [1573, 222], [3047, 151], [3121, 167]], "atoms_Å": "Co 0.000 0.000 0.000; C 3.156 -3.788 -1.749; C 3.125 -2.377 -1.177; C 3.924 -2.349 0.130; C 3.762 -1.415 -2.183; C 1.720 -1.857 -0.869; O 1.699 -0.678 -0.391; C 0.591 -2.660 -1.117; C -0.768 -2.384 -0.912; C -1.830 -3.428 -1.261; C -2.607 -3.740 0.022; C -1.270 -4.724 -1.830; C -2.775 -2.798 -2.288; O -1.259 -1.300 -0.439; H 4.193 -4.075 -1.937; H 2.733 -4.518 -1.056; H 2.619 -3.856 -2.697; H 3.494 -3.032 0.866; H 3.934 -1.347 0.555; H 4.954 -2.660 -0.059; H 3.214 -1.418 -3.128; H 3.770 -0.397 -1.794; H 4.791 -1.719 -2.387; H 0.802 -3.632 -1.524; H -1.958 -4.196 0.772; H -3.035 -2.831 0.445; H -3.417 -4.439 -0.197; H -0.608 -5.228 -1.123; H -0.724 -4.559 -2.761; H -2.096 -5.404 -2.049; H -3.586 -3.492 -2.519; H -2.247 -2.571 -3.217; H -3.205 -1.874 -1.903"}}, {"species": "thd", "name": "the neutral radical of the 2,2,6,6-tetramethyl-3,5-heptanedionato ligand", "formula": "C11H19O2", "smiles": "CC(C)(C)C(=O)C=C([O])C(C)(C)C", "spin": "doublet", "⟨S²⟩_in_ωB97M-V": 0.768}], "run_times": ["search over shapes, conformers and spins, with the learned potential OrbMol-v2, 3 runs (32 to 65 atoms): 176 to 3,458 s each on 4 vCPUs (AMD EPYC, Intel Xeon).", "PBE0-D3(BJ) relaxations and vibrations, in the DFT code (65 atoms): 492 s on one H200.", "single points in four functionals, with PBE0's charges and bond orders, in the DFT code, 2 runs (65 atoms): 84 to 106 s each on one H200.", "PBE0-D3(BJ) relaxations and vibrations, in the DFT code, 2 runs (32 to 33 atoms): 229 to 4,507 s each on 16 vCPUs (AMD EPYC).", "single points in four functionals, with PBE0's charges and bond orders, in the DFT code, 4 runs (32 to 33 atoms): 104 to 1,285 s each on 16 vCPUs (AMD EPYC).", "PBE0-D3(BJ) single points of the two unrelaxed fragments, in the DFT code (33 atoms): 75 s on 16 vCPUs (AMD EPYC)."]}